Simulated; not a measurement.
{"formula": "Mg2VO3", "space_group": "Immm", "property": "electronic permittivity and Born charges", "method": {"name": "HSE06 perturbation theory, with the ions held, on the structure from r²SCAN+U (U = 1 eV on V), in its magnetic order and averaged over that order's domains", "program": "dft", "known_error": "In our tests of HSE06 on 15 magnetic insulators, beside four in which it gave no value or didn't finish, the electronic permittivity was typically 6% from the measured one, and no crystal's mean error was much over 10%, except in two compounds of Eu, whose values were 20 and 51% too high."}, "notes": ["The indices and the reflectance, at normal incidence, hold well below the gap and above the vibrations, and the polarisability is by Clausius and Mossotti's relation. A single permittivity is a mean over directions, and the single index and the reflectance follow from the mean electronic permittivity. The principal indices are listed lowest first, and the birefringence is their spread.", "Tensors have x along a and y in the plane of a and b, and a Born tensor is that of the atom at its site's listed position, with a row for each direction of the field. An element's sites are numbered in the structure's order.", "The structure's stability wasn't tested in HSE06.", "The remaining notes are on the crystal's structure and ground state.", "In our tests on oxides, the gap in r²SCAN with a U missed measured ones by 0.5 eV on average, and was about as often too wide as too narrow.", "r²SCAN+U can choose the wrong magnetic order, or give one to a crystal that really has none."], "caution": "The crystal's structure or ground state is in some doubt; see the notes after the results.", "structure": {"cell": {"a": 2.973, "b": 4.262, "c": 9.061}, "sites": [["Mg", "4i", 0, 0, 0.3336], ["V", "2a", 0, 0, 0], ["O", "2d", 0.5, 0, 0.5], ["O", "4j", 0.5, 0, 0.1734]], "relaxed_in": "r²SCAN+U (U = 1 eV on V)", "starting_structure": "a calculated one from the Open Quantum Materials Database"}, "values": {"electronic_permittivity": 3.69, "refractive_index": 1.92, "principal_refractive_indices": [1.87, 1.921, 1.969], "birefringence": 0.1, "reflectance_below_the_gap": 0.099, "electronic_polarisability_Å3_per_formula_unit": 6.48, "electronic_permittivity_tensor": [[3.88, 0, 0], [0, 3.69, 0], [0, 0, 3.5]], "born_charges_e": [{"site": "Mg", "mean": 2.11, "tensor": [[2.04, 0, 0], [0, 2.11, 0], [0, 0, 2.19]]}, {"site": "V", "mean": 1.74, "tensor": [[1.79, 0, 0], [0, 1.78, 0], [0, 0, 1.64]]}, {"site": "O1", "mean": -2.0, "tensor": [[-1.65, 0, 0], [0, -2.67, 0], [0, 0, -1.67]]}, {"site": "O2", "mean": -1.98, "tensor": [[-2.12, 0, 0], [0, -1.66, 0], [0, 0, -2.17]]}]}, "ground_state": {"method": "r²SCAN+U", "program": "dft", "energy_above_hull_meV_per_atom": 5, "magnetic_order": "antiferromagnetic"}, "notes_on_the_results": {"notes": ["The remaining notes are on the crystal's structure and ground state.", "The lowest calculated mixture of competing phases rests on the fitted energy of V, with which that metal's compounds are usually off by 0.1 eV for each of its atoms, and seldom by over 0.3. Alloys and other metal-rich compounds of V are left out in r²SCAN+U, and one of them might lower the mixture."]}, "run_times": {"this_property": ["HSE06 single point (12 atoms, 36 k-points, spin-polarised): 13 s on 16 vCPUs (AMD EPYC).", "HSE06 DFPT permittivity and Born charges with their ground state (12 atoms, 36 k-points, further k-points of its own for the field's response, spin-polarised): 2.0 min on 16 vCPUs (AMD EPYC).", "Together these used 36 vCPU-minutes."]}}